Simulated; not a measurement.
{"formula": "BiFeO3", "space_group": "R3c", "property": "core-level shift in X-ray photoemission", "of": {"line": "Bi 4f", "reference": "bismuth, in space group 166"}, "method": {"name": "r²SCAN without a U or spin–orbit coupling, with a core electron taken out of one atom in a supercell of 80 atoms, and the valence electrons relaxed (ΔSCF). Our own script subtracts the reference crystal's result", "program": "VASP 6.6.1, with our DFT code and pydefect 0.10.1 for a charged supercell's images", "known_error": "Our only tests on magnets were ten lines of Fe, Co, Ni, NiO, Co₃Sn₂S₂, CuBi₂O₄ and VN (to which r²SCAN gives moments), of which divalent Cu's lay 1.5 eV below the measured one, and the others from 0.7 below to 0.4 above, while in ionic oxides without moments most lines were about 1 eV too high."}, "notes": ["The hole leaves the supercell charged. The screening part includes a correction of +0.25 eV for its periodic images, with the electrons' permittivity of 7.5 to 8.5 that our DFT code gives in PBEsol+U.", "Counted from the valence band's top, as the known error's measurements of such crystals are too, a shift tells as much of that top as of the atom's charge. Counted from the Fermi level, as most spectra are, the line would lie higher by up to that top's real distance from the conduction band. The top is r²SCAN's, whose error differs between kinds of state, so a small shift between two crystals with unlike tops may be the functional's.", "A positive shift is a higher binding energy than the reference's. The initial-state part is from the level's depth in the ground state, and the screening part is positive where the hole is screened less well than in the reference. Satellites, vibrations and surfaces are left out.", "The level's depth is from the crystal's own cell, and the screening part from two runs of the supercell with the same settings, with the hole and without. There the hole's atom is a species of its own, and the others may have softer PAW files.", "The reference was calculated at its measured structure.", "The remaining notes are on the crystal's structure and ground state.", "In our tests on oxides, the gap in r²SCAN with a U missed measured ones by 0.5 eV on average, and was about as often too wide as too narrow.", "r²SCAN+U can choose the wrong magnetic order, or give one to a crystal that really has none."], "caution": "Some of these results are doubtful; see the notes after them.", "values": {"binding_energy_from_the_valence_band_top_eV": 157.36, "binding_energy_shift_eV": 0.36, "initial_state_part_eV": -0.66, "screening_part_eV": 1.02, "counted_from": "the valence band's top", "reference_counted_from": "the Fermi level"}, "structure": {"cell": {"a": 5.587, "c": 13.907}, "sites": [["Bi", "6a", 0, 0, 0], ["Fe", "6a", 0, 0, 0.2207], ["O", "18b", 0.1094, 0.352, 0.2853]], "relaxed_in": "r²SCAN+U (U = 2.5 eV on Fe)", "starting_structure": "a measured one from the Crystallography Open Database"}, "ground_state": {"method": "r²SCAN+U", "program": "our DFT code", "energy_above_hull_meV_per_atom": 4, "magnetic_order": "antiferromagnetic"}, "notes_on_the_results": {"notes": ["The spins were started in the crystal's antiferromagnetic order, but without its U. The reference, bismuth, is calculated with no moments allowed, so any shift includes what the moments themselves do.", "In the supercell of the reference, bismuth, the hole raises the Fermi level by 0.3 eV, so these energies may all be too low by up to that much."]}, "run_times": {"this_property": ["Our DFT code, PBEsol+U DFPT permittivity and Born charges with their ground state (10 atoms, 196 k-points, 256-point k-mesh for the field's response in a reduced basis, spin-polarised): 2.9 min on 16 vCPUs (AMD EPYC).", "pydefect, image-charge correction: 3 s on 4 vCPUs (AMD EPYC).", "Its runs, timed or not, include those on its reference."]}}